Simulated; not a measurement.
{"formula": "Rb3TiF7", "space_group": "P4/mbm", "property": "large polarons", "method": {"name": "r²SCAN, by Fröhlich's model and Feynman's solution of it, from the band masses, the Born charges and the vibrations at Γ", "program": "dft", "known_error": "In our tests on six simple semiconductors and halides, the electrons' coupling lay within 20% of the value that follows from measurements in five (listed by Devreese, arXiv:cond-mat/0004497) and was half of it in CuCl (whose measured phonon we took from memory), and holes, edges of d or f bands and compounds of Pb, Bi or Po weren't tested."}, "notes": ["Masses are in electron masses, at the polar phonons' energy from each band edge, and α is the Fröhlich coupling. The model leaves out short-range forces, which can trap a carrier whatever its α.", "The remaining notes are on the crystal's structure and ground state.", "The gap of a halide in r²SCAN is typically 25 to 35% too narrow, by our tests."], "values": {"electron_frohlich_coupling": null, "electron_polaron_binding_meV": null, "electron_polaron_mass_m_e": null, "hole_frohlich_coupling": 24.4, "hole_polaron_binding_meV": null, "hole_polaron_mass_m_e": null, "mean_longitudinal_polar_phonon_meV": 30}, "structure": {"cell": {"a": 8.075, "c": 5.949}, "sites": [["Rb", "2a", 0, 0, 0], ["Rb", "4h", 0.1898, 0.6898, 0.5], ["Ti", "2d", 0, 0.5, 0], ["F", "2b", 0, 0, 0.5], ["F", "4g", 0.1636, 0.6636, 0], ["F", "8k", 0.3863, 0.8863, 0.2263]], "relaxed_in": "r²SCAN", "starting_structure": "a measured one from the Crystallography Open Database"}, "ground_state": {"method": "r²SCAN", "program": "dft", "energy_above_hull_meV_per_atom": 7, "magnetic_order": "none"}, "notes_on_the_results": {"notes": ["ε∞ is 2.19 and ε₀ is 9.79, and 1/ε∞ − 1/ε₀, as a mean over directions, is 0.354. The longitudinal polar modes that screen most lie between 9 and 80 meV. One mean stands for them only roughly.", "Electrons, at Γ: the conductivity mass is 33, and α uses ⟨√m⟩² = 31, over 4 bands. Summed over the polar modes, α is 45.80, and with a mean phonon of 30 meV the length √(ħ/2mω) is 2.0 Å. The polaron is bound by 6690 meV, and its mass is 3500000. With the band's anisotropy, the coupling adds to the polaron's mass, to first order, as α = 55.04 would in a round band. The bands' mixing, which is left out, would make the polaron heavier. By direction and band, the masses run from about 9.0 to 140 or more, so one mass stands for them only roughly. The polaron's binding and mass are unsure, since so strongly coupled a carrier may well trap itself and hop, which a large polaron's model doesn't describe. The conductivity mass and the polaron's mass are unsure, since they depend on how the band is interpolated and averaged between the calculated directions. None of these numbers for the electrons counts as a value, since in some directions their band turns back short of the energy at which its mass is fitted, so that the fitted masses jump from one direction to the next, and since in r²SCAN another valley at Z, or a flat stretch of the band, lies within 0.05 eV of their edge, and the model leaves that out.", "Holes, at Γ: the conductivity mass is 5.7, and α uses ⟨√m⟩² = 9.0, over 3 bands. Summed over the polar modes, α is 24.42, and with a mean phonon of 30 meV the length √(ħ/2mω) is 3.8 Å. The polaron is bound by 1980 meV, and its mass is 50000. With the band's anisotropy, the coupling adds to the polaron's mass, to first order, as α = 29.31 would in a round band. The bands' mixing, which is left out, would make the polaron heavier. By direction and band, the masses run from about 1.6 to 86 or more, so one mass stands for them only roughly. The polaron's binding and mass count as no value, since so strongly coupled a carrier may well trap itself and hop, which a large polaron's model doesn't describe. The conductivity mass and the polaron's mass are unsure, since they depend on how the band is interpolated and averaged between the calculated directions.", "Each band within 0.12 eV of an edge is calculated out to 0.4 Å⁻¹ from it, and interpolated smoothly between the calculated directions. The conductivity mass is from the carriers' mean squared speed in those bands, by Boltzmann's weights. Their kT is set to two fifths of the phonons' energy, so that a parabolic band's current would be carried at that energy.", "For the coupling and the range of masses, a band is taken as a parabola in each direction, which understates α and the polaron's mass where it flattens further out. Where it doesn't reach the phonons' energy, the parabola is fitted where it comes nearest to that, and is rough. In the coupling, a split-off band counts by its Boltzmann factor at 300 K, or is left out if it's over 0.04 eV away and flat in some direction. A polaron's mass is the conductivity mass times the factor that Feynman's whole solution gives for the ellipsoid that best fits its band."]}, "run_times": {"this_property": ["r²SCAN DFPT Γ-point phonons, permittivity and Born charges with their ground state (22 atoms, 24 k-points, further k-points of its own for the field's response): 43 s on 16 vCPUs (AMD EPYC).", "r²SCAN single point with band energies (22 atoms, 24 k-points, bands at 49 k-points): 12 s on 16 vCPUs (AMD EPYC).", "r²SCAN single point with band energies, 2 runs (22 atoms, 24 k-points, bands at 14 k-points): 12 to 18 s each on 4 vCPUs (AMD EPYC).", "Together these used 17 vCPU-minutes."]}}